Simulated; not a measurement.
{"material": "A free film of rutile (P4₂/mnm) TiO2 with (001) faces, 9 layers of cations thick, at its crystal's own lattice, bare", "series": ["A free film of rutile (P4₂/mnm) TiO2 with (001) faces, at its crystal's own lattice, bare. What changes is the thickness.", "A free film of a compound in the phase rutile (P4₂/mnm) with (001) faces, 9 layers of cations thick, at its crystal's own lattice, bare. What changes is the compound."], "method": "Plane-wave PAW DFT in VASP 6.6.1, with static nuclei and a 600 eV cutoff, on a neutral periodic film of Ti9O18 with 14 Å of vacuum and a dipole correction. It was cut from the crystal's r²SCAN+rVV10 structure (indexed on a cell of 4.584, 4.584 and 2.951 Å at 90.0°, 90.0° and 90.0°), with a face of 4.584 × 4.584 Å at 90.0°. Energies are on a 2×2 k-mesh that is shifted off Γ. Levels are on a 4×4 one with Γ, which can miss a band's edge, and so are HSE06's energies, as differences from r²SCAN+rVV10's. One-shot HSE06 is HSE06's energy and levels on r²SCAN+rVV10's orbitals, without self-consistency. There is no vibrational energy, substrate or electrode. The learned potential PET-MAD, with an electrostatic term of ours, relaxed 160 arrangements of a face on 1 cut between the layers of cations, with the inside held, and then 10 whole films. With its steps, r²SCAN+rVV10 relaxed 1 structure. No larger cell was searched, and no other phase unless the film fell into it. Every atom was free, with no symmetry. The other functionals' values are single points on that structure and on its crystal's. Quantum ESPRESSO's are from its version 7.5, on PseudoDojo's norm-conserving files at 90 Ry. By our own marks, a film keeps its phase if at most a twentieth of its middle layers' bonds break, as few are new, and as vectors they lie within 0.35 Å of the crystal's on average. A bond that moves by over 1.2 Å counts as broken.", "known_errors": ["r²SCAN+rVV10's bare surface energies, as means over Wulff shapes, against 17 measured on oxides, nearly all by calorimetry on powders: 28% off on average (our mark is 25%), and 7 are too large in size; the changes between them are 79% off (mark 50%), and 37 of 49 go the right way. This missed our marks. The measurements disagree too: monoclinic ZrO2 has 3.45 J/m² by its heat of solution (Radha et al., 2009), and 1.93 by that of adsorbing water (Drazin and Castro, 2015).", "r²SCAN+rVV10's shifts of the outer atoms, against 18 from diffraction on TiO2, Al2O3, MgO and ZnO: 64% off on average (our mark is 40%), and 12 are too large in size; 16 of 18 have the right sign. This missed our marks.", "The crystals' ionisation energies in HSE06, one-shot or self-consistent, against 9 from photoemission on oxides and GaN: 7% off on average (our mark is 10%), and 3 are too large in size; the changes between them are 71% off (mark 50%), and 24 of 27 go the right way. This missed our marks.", "A search with twice the effort, from another seed, found a lower form, by over 0.02 J/m², in 0 of 40 bare films that keep their phase. The largest gain was 0.00 J/m², or 0% of their mean surface energy.", "The records give the forms so found, but a film with no such start may have missed as much.", "In PBEsol, Quantum ESPRESSO's energies for each area differ from VASP's by 1.1% on average, in 82 of our bare films.", "On average over the 83 of our bare TiO2 films that had both, one-shot HSE06 differs from self-consistent HSE06 by 1.2% in the energy for each area, -0.04 eV (-0.4%) in the ionisation energy and +0.40 eV (+10.1%) in the gap.", "All these functionals put the anatase, brookite and α-PbO₂-type crystals under rutile, but calorimetry has the first two 27 and 7 meV per cation over it (Ranade et al., 2002), so comparisons of TiO2's phases are biased against rutile."], "thickness_at_the_crystal's_density_nm": 1.33, "r²SCAN+rVV10_phase": "Of the 30 bonds that its middle has as cut, it has broken 0, and it has made 0 new. As vectors they lie 0.16 Å from the crystal's. The coordination there is 5.7. So it keeps its phase.", "energies": {"about": "The film's energy over that of its crystal, for the area of its two faces, so it's their mean.", "surface_energy_J_per_m2": {"r²SCAN+rVV10": 1.833, "r²SCAN": 1.603, "PBEsol": 1.48, "LDA": 1.745, "one-shot HSE06": 1.494, "PBEsol in Quantum ESPRESSO": 1.509, "spread_as_percent_of_the_main_value": 19}, "the_compound's_usual_phase": "rutile (P4₂/mnm)", "the_film's_energy_over_that_phase's_crystal_meV_per_cation": {"r²SCAN+rVV10": 534.2, "r²SCAN": 467.3, "PBEsol": 431.3, "LDA": 508.6, "one-shot HSE06": 435.4}}, "r²SCAN+rVV10_stress": {"about": "The film's stress beyond its crystal's, as the mean of its two faces. It's positive where a face would shrink, and x is along the cell's first axis.", "surface_stress_N_per_m": {"xx": 1.28, "yy": 1.28, "xy": 3.54}}, "levels_eV": {"the_top's_vacuum_over_the_bottom's": {"r²SCAN+rVV10": 0.0, "r²SCAN": 0.0, "PBEsol": 0.0, "LDA": 0.0}, "about_the_edges": "Against the vacuum beside each face. The film's own edges are its last filled and first empty levels, wherever in the film they lie. The crystal's edges are those of the bulk, placed by the mean potential at the middle layers' cations, so they leave out surface states and confinement.", "the_film's_own_edges": {"r²SCAN+rVV10": {"top": {"ionisation_energy": 6.1, "electron_affinity": 3.95}, "bottom": {"ionisation_energy": 6.1, "electron_affinity": 3.96}, "gap": 2.15}, "one-shot HSE06": {"top": {"ionisation_energy": 6.8, "electron_affinity": 3.07}, "bottom": {"ionisation_energy": 6.8, "electron_affinity": 3.07}, "gap": 3.73}}, "the_crystal's_edges": {"r²SCAN+rVV10": {"top": {"ionisation_energy": 5.85, "electron_affinity": 3.65}, "bottom": {"ionisation_energy": 5.86, "electron_affinity": 3.65}, "gap": 2.21}, "one-shot HSE06": {"top": {"ionisation_energy": 6.55, "electron_affinity": 2.74}, "bottom": {"ionisation_energy": 6.55, "electron_affinity": 2.74}, "gap": 3.81}}}, "r²SCAN+rVV10_structure": {"about": "Coordinations are Hoppe's effective ones, with their weighted bond lengths. An anion's charge is Bader's, with its hydrogens'. A face's anions are those down to 1.2 Å under its outer layer of cations.", "space_group_within_0.05_A": "C2/m", "its_cut_leaves_two_like_faces": true, "the_crystal": {"coordination": 6.0, "bond_A": 1.954, "bader_charge_e": 2.37, "anions": ["4 O on 3 cations at 1.95 Å, -1.18 e"]}, "layers_of_cations_from_the_top": {"coordination": [3.9, 5.2, 5.4, 5.5, 6.0, 5.5, 5.4, 5.2, 3.9], "bond_A": [1.823, 1.943, 1.925, 1.944, 1.949, 1.943, 1.925, 1.943, 1.823], "bader_charge_e": [2.22, 2.34, 2.33, 2.35, 2.36, 2.35, 2.33, 2.34, 2.22]}, "spacings_between_them_A": [0.9, 1.917, 1.269, 1.562, 1.56, 1.271, 1.916, 0.9], "their_changes_from_the_crystal's_percent": [-39.0, 29.9, -14.0, 5.9, 5.8, -13.9, 29.9, -39.0], "each_face's_anions_and_any_foreign_ones_inside": {"top": ["2 O on 2 cations at 1.87 Å, -1.14 e"], "bottom": ["2 O on 2 cations at 1.87 Å, -1.14 e"]}, "cell_A": [[4.584, 0.0, 0.0], [0.0, 4.584, 0.0], [0.0, 0.0, 26.0]], "fractional_positions": {"O": "0.2902 0.2860 0.7301; 0.7175 0.7132 0.7295; 0.8044 0.1987 0.6702; 0.2030 0.8001 0.6702; 0.6985 0.6944 0.6154; 0.3052 0.3011 0.6151; 0.8063 0.1935 0.5567; 0.1976 0.8023 0.5567; 0.3075 0.3036 0.5010; 0.7031 0.6991 0.4990; 0.8129 0.2004 0.4433; 0.2043 0.8091 0.4433; 0.7054 0.7015 0.3849; 0.3121 0.3082 0.3846; 0.2061 0.8037 0.3298; 0.8075 0.2023 0.3298; 0.2929 0.2891 0.2704; 0.7202 0.7163 0.2699", "Ti": "0.0047 0.0004 0.7172; 0.5028 0.4985 0.6826; 0.9820 0.9778 0.6089; 0.4797 0.4757 0.5601; 0.0056 0.0017 0.5000; 0.5313 0.5275 0.4400; 0.0288 0.0249 0.3911; 0.5075 0.5036 0.3174; 0.0057 0.0018 0.2828"}}, "run_times": ["a search of the faces with the learned potential PET-MAD, 2 runs (27 atoms): 136 to 170 s each on 16 vCPUs (AMD EPYC).", "a film's PBEsol single point in Quantum ESPRESSO (27 atoms): 225 s on 16 vCPUs (Intel Xeon).", "a crystal's PBEsol single point in Quantum ESPRESSO (6 atoms): 32 s on 8 vCPUs (AMD EPYC)."]}